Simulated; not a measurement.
{"formula": "Y8Pd2Cu", "space_group": "C2/m", "property": "Bader charges", "method": {"name": "r²SCAN, with Bader's analysis of the density", "program": "our DFT code", "known_error": "In our tests on over 100 crystals, our DFT code's and VASP's mean charges of an element differed by 0.01 e in the median, and by about 0.3 e at most, in perchlorates, where our DFT code's match a calculation with all the electrons."}, "notes": ["Sites are numbered by element in the order of the structure's list, and are given only where an element's atoms differ by 0.05 e or more.", "A Bader charge is not an oxidation state: in a salt it's usually smaller, and in an alloy it also counts how the atoms share the space.", "Our own script averages the atoms' charges, and gives any maximum of the density on a bond between two like atoms of a non-metal or metalloid to those atoms.", "Electrons between the atoms, as in an electride, count as an atom's unless the density has a maximum there."], "caution": "The crystal's structure or ground state is in some doubt; see the notes after the results.", "structure": {"cell": {"a": 17.542, "b": 5.109, "c": 6.771, "beta": 105.63}, "sites": [["Y", "4i", 0.0905, 0, 0.4505], ["Y", "4i", 0.1673, 0, 0.9778], ["Y", "4i", 0.2975, 0, 0.6756], ["Y", "4i", 0.4656, 0, 0.2125], ["Pd", "4i", 0.3125, 0, 0.274], ["Cu", "2a", 0, 0, 0]], "relaxed_in": "r²SCAN", "starting_structure": "a calculated one from the Alexandria database"}, "values": {"mean_charges_e": {"Y": 1.05, "Pd": -2.9, "Cu": -2.6}, "charges_of_unlike_sites_e": {"Y1": 0.72, "Y2": 1.29, "Y3": 1.1, "Y4": 1.08}, "mean_basin_volumes_Å3": {"Y": 22.1, "Pd": 38.8, "Cu": 37.7}}, "ground_state": {"method": "r²SCAN", "program": "our DFT code", "energy_above_hull_meV_per_atom": 60, "magnetic_order": "ferromagnetic"}, "notes_on_the_results": {"notes": ["The remaining notes are on the crystal's structure and ground state.", "DFT often gives a metal weak moments that the real one lacks, so this one's may not be real."]}, "run_times": {"this_property": ["Our DFT code, r²SCAN single point with Bader charges (11 atoms, 320 k-points, spin-polarised): 76 s on 16 vCPUs (AMD EPYC)."]}}